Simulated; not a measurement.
{"formula": "Sr2NiRhO6", "space_group": "Fm-3m", "property": "magnetic ordering temperature, exchange couplings and magnons", "method": {"name": "r²SCAN+U (U = 2.4 eV on Ni) fit to collinear orders' energies, with a classical Monte Carlo", "program": "The DFT code and UppASD 6.0.2", "known_error": "On oxides and fluorides with a U it was mostly too low, and came within a quarter of the measured ordering temperature for 7 of 9 in our first test but only 1 of 11 in a second, where it gave 0.1 to 2 times the measured one, and it was far too high for a ferromagnetic iodide."}, "notes": ["These values belong to the calculated collinear order, which may well not be the real one, and another order would have others.", "The couplings are from the energies of collinear orders, with the relaxed crystal held. 13 runs were made, in cells of up to 40 atoms. The k-meshes have 36 to 216 points. The order's distortion, which is averaged out of the structure, is left out of these runs too. It lowers the calculated order, so the model can understate that order's stability and its ordering temperature.", "The model leaves out anisotropy, which can hold a collinear order against a small gain.", "The Curie–Weiss temperature is much rougher than an ordering temperature, and can have the wrong sign where couplings compete.", "A coupling's neighbours are the number of such pairs that an atom of its first site has, on average.", "With a U the couplings and magnons may still be too strong. Classical spins order too low, which can hide that in the temperature.", "The remaining notes are on the crystal's structure and ground state.", "r²SCAN+U can choose the wrong magnetic order, or give one to a crystal that really has none."], "caution": "Some of these results are doubtful; see the notes after them.", "structure": {"cell": {"a": 7.834}, "sites": [["Sr", "8c", 0.25, 0.25, 0.25], ["Ni", "4a", 0, 0, 0], ["Rh", "4b", 0.5, 0.5, 0.5], ["O", "24e", 0.2555, 0, 0]], "relaxed_in": "r²SCAN+U (U = 2.4 eV on Ni)", "starting_structure": "a calculated one from the Open Quantum Materials Database"}, "values": {"neel_temperature_K": null, "mean_field_temperature_K": null, "curie_weiss_temperature_K": 199, "model_keeps_the_order": false, "magnon_bandwidth_meV": null, "mean_spins_with_what_they_induce_μB": {"Ni": 2.0, "Rh": 3.0}, "chief_couplings": [{"pair": "Ni–Rh", "distance_Å": 3.92, "neighbours": 6, "spins": "17% opposed", "J_meV": 18.8}, {"pair": "Ni–Ni", "distance_Å": 5.54, "neighbours": 12, "spins": "33% opposed", "J_meV": -1.3}, {"pair": "Ni–Ni", "distance_Å": 7.83, "neighbours": 6, "spins": "33% opposed", "J_meV": -9.4}, {"pair": "Rh–Rh", "distance_Å": 5.54, "neighbours": 12, "spins": "33% opposed", "J_meV": -3.4}, {"pair": "Rh–Rh", "distance_Å": 7.83, "neighbours": 6, "spins": "33% opposed", "J_meV": -0.6}]}, "ground_state": {"method": "r²SCAN+U", "program": "dft", "energy_above_hull_meV_per_atom": 6, "magnetic_order": "antiferromagnetic"}, "notes_on_the_results": {"notes": ["They are fitted to E = −Σ J e·e over pairs of unit vectors, so a positive J favours parallel spins. There are 6 couplings, out to 7.8 Å, which take in those of longer bonds. Of the couplings, 1 is too small to tell from none, and taken as none. The fit misses the energies by 0.66 meV per spin, where those energies span 110 meV per spin.", "All of one atom's couplings add up to: Ni +51.2, Rh +60.6 meV. In such a sum each counts as positive where it favours this order. In the model, parallel spins lie 0.63 meV per spin above this order, with the structure held.", "Cooled in UppASD, the model ends in a spiral or canted state, 5.1 meV per spin below this order. That gain is 15.3% of the cooled state's energy. In that state the Ni–Rh pairs at 3.92 Å that are parallel in this order have a mean cosine of +0.59, and the Ni–Rh pairs at 3.92 Å that are opposed in this order have a mean cosine of +0.59.", "In a classical Monte Carlo (UppASD) the cooled state orders at 81 K, against 259 K in mean field. Since that state isn't the collinear order that was calculated, neither of its temperatures is given as a value.", "With the same couplings, quantum spins that all had one S would have mean-field and Curie–Weiss temperatures (S + 1)/S times as large as these classical ones. But the model's moments differ in size, and if the real spins do too, no such factor holds.", "The remaining notes are on the crystal's structure and ground state.", "In its magnetic order, a distortion strains the crystal by up to 0.3% and shifts atoms by up to 0.01 Å, which is averaged out in the structure that is given.", "The crystal has moments on Rh, which has no U, and in our tests on such compounds the gap in r²SCAN+U was typically a third of HSE06's.", "The ground state leaves out spin–orbit coupling, which is strong on Rh, and can change or remove the moments, and with them the order and any gap."]}, "run_times": {"this_property": ["r²SCAN+U single point, 2 runs (40 atoms, 36 k-points, spin-polarised): 17 to 18 s each on 16 vCPUs (AMD EPYC).", "r²SCAN+U single point, 11 runs (spin-polarised): from 8 s (10 atoms, 6×6×6 k-mesh) to 24 s (20 atoms, 72 k-points) on 4 vCPUs (AMD EPYC), summing to 3.4 min.", "UppASD, classical Heisenberg Monte Carlo temperature scan with the model's ground state (8 spins and 96 couplings per cell, supercells of some thousands of spins): 68 s on 16 vCPUs (AMD EPYC).", "Together these used 41 vCPU-minutes."]}}